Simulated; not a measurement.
{"formula": "LaTi2Rh2", "space_group": "I4/mmm", "property": "optical response and colour of a metal", "method": {"name": "r²SCAN", "program": "dft", "known_error": "In our tests on 21 metals, its reflectance near 633 nm missed the measured one by 4 percentage points in the median, but by 19 to 28 in copper, TiN and AuAl₂, and in an earlier test by 38 in VN."}, "notes": ["The spectrum is that of independent particles, without local fields or spin–orbit coupling. The free electrons' damping isn't calculated, but taken as 0.1 eV. The transitions between bands are smeared by 0.1 eV, and their lifetimes, which would smooth peaks and dips, are left out.", "A reflectance is a flat surface's at normal incidence, and the colour is that of its mirror reflection in daylight. They and ε are means over polarisations. The film is free-standing and has that mean ε, and the sunlight is AM1.5G. The sphere is far smaller than the wavelength, and a value for a range is a mean over photon energy. The dip is the lowest clear local minimum from 390 to 750 nm, and its place is only rough.", "r²SCAN misplaces the f levels of La, so the transitions from or to them are unreliable.", "The lowest plasmon is taken as the first energy at which ε₁ rises through zero with an ε₂ under 2, or under 5 if that zero is sharp. The strongest peak of energy loss can lie far higher. Over 8 eV ε₁ often grazes zero, so the plasmon can be many eV wide, and another zero could have counted. Its energy hasn't been tested against measurement."], "values": {"unscreened_plasma_energy_of_free_electrons_eV": 3.28, "least_unscreened_plasma_energy_over_polarisations_eV": 2.56, "polarisation_of_plasmon_and_onset": "across c", "lowest_plasmon_eV": 11.07, "interband_onset_eV": null, "reflectance_percent": {"450 nm": 46, "550 nm": 51, "633 nm": 54, "650 nm": 53}, "permittivity_at_633_nm": {"ε1": 2.8, "ε2": 22}, "dip_in_reflectance": {"wavelength_nm": 430, "reflectance_percent": 45}, "interband_ε2": {"0.5 eV": 56, "0.75 eV": 33, "1 eV": 27, "1.25 eV": 30, "1.5 eV": 29, "2 eV": 22, "3 eV": 15, "5 eV": 10}, "colour_CIELAB": {"L*": 77, "a*": 1, "b*": 5, "C*": 5}, "sunlight_absorbed_by_an_opaque_piece_percent": 45, "daylight_through_a_10_nm_film_percent": 24, "width_of_hyperbolic_range_eV": 0.0, "absorption_of_a_small_sphere_in_water_um2_per_um3": {"400 to 700 nm": 14, "700 to 1350 nm": 5.1}, "mean_interband_ε2_from_800_to_2500_nm": 32}, "structure": {"cell": {"a": 4.302, "c": 10.768}, "sites": [["La", "2a", 0, 0, 0], ["Ti", "4d", 0, 0.5, 0.25], ["Rh", "4e", 0, 0, 0.3727]], "relaxed_in": "r²SCAN", "starting_structure": "a calculated one from the Alexandria database"}, "ground_state": {"method": "r²SCAN", "program": "dft", "energy_above_hull_meV_per_atom": 40, "magnetic_order": "none"}, "notes_on_the_results": {"notes": ["The free electrons' plasma energy is 3.28 eV (3.6 across c and 2.6 along c). The plasmon is given for light polarised across c, where the crystal conducts best. That polarisation's ε₁ first rises through zero at 1.09 eV, but with an ε₂ of 24 that is too damped to count as a plasmon. The lowest zero that is sharp, or has little loss, is the plasmon at 11.07 eV.", "Up to 8 eV, the mean ε₂ of the transitions between bands has a local peak of 19 at 3.5 eV. For light polarised across c, the ε₂ of the transitions between bands is already over 1 at 0.3 eV, the lowest energy that is looked at, so no onset is given. A clear window, in which it stays under 1 just above the plasmon, is looked for only where the plasmon lies under 5 eV.", "At 633 nm, by axis, ε is 5.7 + 21i across c and −3.2 + 23i along c. Depending on the polarisation, it reflects 51% across c and 59% along c, a contrast of 8 points.", "The absorption of a small sphere of it in water has no strong, clear peak between 0.5 and 5 eV, but rises to 47 μm² per μm³ by 5 eV. The sphere's plasmon needs ε₁ near −3.5 and a small ε₂.", "From 1.52 eV to 2.98 eV, ε₁ is negative for one polarisation and positive for another, and that is the widest of several such stretches. But to count as hyperbolic it has to be larger in size than ε₂ in both, and no such range is 0.05 eV wide. Within that stretch it comes nearest at 2.68 eV, where ε is 4.9 + 14i across c and −5.1 + 14i along c."]}, "run_times": {"this_property": ["r²SCAN single point with independent-particle optics (5 atoms, 576 k-points, 98 bands, k·p interpolation between the k-points): 54 s on 4 vCPUs (AMD EPYC)."]}}